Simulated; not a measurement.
{"formula": "Zr4GaGe3", "space_group": "Pm", "property": "relaxed structure and formation energy", "method": {"name": "r²SCAN", "program": "dft", "known_error": "On alloys and other crystals with few anions or none in our tests, it missed measured formation enthalpies by 0.05 eV per atom and volumes by 1.5% on average. Its competing phases and elements may have used one too. Put on one zero, their energies agreed within 0.13 meV per atom in nine of ten, but about one magnetic run in fifty ended in another state."}, "notes": ["A learned potential took the relaxation's first steps, and DFT finished it. No distortion of lower symmetry was looked for, except any that an order of spins or orbitals brings, so the crystal may be unstable against one.", "The hull is built from a list of measured and predicted phases of these elements, in the same method. Most of those were relaxed by a learned potential and then loosely by DFT, which in a few left the potential's cell as it was.", "In our tests the cohesive energies of 22 transition metals missed by 0.4 eV per atom on average, and a compound carries its elements' errors in proportion.", "The states at the Fermi level are averaged over about 0.1 eV.", "A label such as Zr1 counts that element's sites, in the structure's order.", "The formation energy is relative to ω-Zr (lower in r²SCAN than its usual form), α-Ga and diamond Ge.", "Our list of phases has no other structure of this formula, so none was compared."], "structure": {"cell": {"a": 5.429, "b": 3.874, "c": 7.18, "beta": 89.87}, "sites": [["Zr", "1a", 0, 0, 0], ["Zr", "1a", 0.2391, 0, 0.4986], ["Zr", "1b", 0.4841, 0.5, 0.8576], ["Zr", "1b", 0.7311, 0.5, 0.354], ["Ga", "1a", 0.7153, 0, 0.6351], ["Ge", "1a", 0.5225, 0, 0.1286], ["Ge", "1b", 0.0028, 0.5, 0.7192], ["Ge", "1b", 0.2091, 0.5, 0.2259]], "relaxed_in": "r²SCAN", "before_relaxation": {"source": "a guess, made by putting other elements into another crystal's structure, and relaxing or resizing it with learned potentials", "space_group": "Pm", "cell": {"a": 5.444, "b": 3.852, "c": 7.234, "beta": 90.25}, "sites": [["Zr", "1a", 0, 0, 0], ["Zr", "1a", 0.2407, 0, 0.4991], ["Zr", "1b", 0.4922, 0.5, 0.8587], ["Zr", "1b", 0.7359, 0.5, 0.3546], ["Ga", "1a", 0.7168, 0, 0.6339], ["Ge", "1a", 0.5234, 0, 0.1305], ["Ge", "1b", 0.0086, 0.5, 0.7207], ["Ge", "1b", 0.2123, 0.5, 0.2254]]}}, "values": {"formation_energy_eV_per_atom": -0.865, "energy_above_hull_meV_per_atom": 0, "cohesive_energy_eV_per_atom": 5.52, "band_gap_eV": 0.0, "states_at_fermi_level_per_eV_per_atom": 0.42, "unenhanced_sommerfeld_coefficient_mJ_per_K2_per_mol_of_atoms": 1.0, "density_g_per_cm3": 7.18, "volume_Å3_per_atom": 18.87, "magnetic_order": "none", "dimensions_of_bonding": 3, "is_polar": true, "nearest_neighbours_Å": {"Ga–Ge": 2.56, "Ge–Ge": 2.67, "Zr–Ge": 2.75}, "neighbours": {"Zr1": "6 Ge at 2.75 to 2.99 Å, 1 Ga at 3.05 Å and 6 Zr (2 at 3.42, 2 at 3.51 and 2 at 3.56 Å)", "Zr2, Zr3 and Zr4": "5 Ge at 2.75 to 3.07 Å, 2 Ga at 2.77 to 3.01 Å and 6 Zr at 3.42 to 3.56 Å", "Ga": "2 Ge at 2.56 Å and 7 Zr at 2.77 to 3.05 Å", "Ge1 and Ge3": "2 Ge at 2.67 Å and 7 Zr at 2.75 to 3.07 Å", "Ge2": "2 Ga at 2.56 Å and 7 Zr at 2.80 to 3.01 Å"}, "shortest_distances_of_other_pairs_Å": {"Ga–Ga": 3.87}, "lowest_mixture_of_other_formulas": [{"formula": "ZrGe", "space_group": "Pnma", "share_of_atoms": 0.5, "formation_energy_eV_per_atom": -0.875, "structure_is_from": "the Materials Project"}, {"formula": "Zr2GaGe", "space_group": "P2_1/m", "share_of_atoms": 0.5, "formation_energy_eV_per_atom": -0.855, "structure_is_from": "Alexandria"}], "energy_above_that_mixture_meV_per_atom": 0}, "notes_on_the_results": {"notes": ["The relaxed crystal is itself among the listed phases, one built by analogy with a form of Zr₄Ge₃Si.", "No lower state came from starting with parallel spins."]}, "run_times": {"relaxation_and_ground_state": ["The learned potential PET-MAD, first guess at the structure, which DFT may not use (8 atoms): 16 s on 4 vCPUs (Intel Xeon).", "r²SCAN single point, 4 runs (8 atoms): from 17 s (72 k-points, spin-polarised) to 28 s (200 k-points, spin-polarised, light settings) on 4 vCPUs (AMD EPYC), summing to 86 s.", "r²SCAN single point (8 atoms, 600 k-points): 16 s on 16 vCPUs (AMD EPYC).", "r²SCAN relaxation (8 atoms, 240 k-points, 6 steps): 14 s on 16 vCPUs (AMD EPYC).", "r²SCAN single point with band energies (8 atoms, 280 k-points, bands at 394 k-points): 21 s on 16 vCPUs (AMD EPYC).", "Together these used 20 vCPU-minutes."]}}